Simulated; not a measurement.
{"formula": "LaCoAl4", "space_group": "Pmma", "property": "thermal expansion", "method": {"name": "the quasi-harmonic approximation to first order (Grüneisen's relation), by finite displacements in r²SCAN", "program": "The DFT code for the forces and stresses, with our own scripts for the phonons and their sums", "known_error": "In our test of r²SCAN on 24 metals, mostly elements, the mean coefficient near 300 K was typically 10% from the measured one, and nine in ten were within 27%, while along an axis r²SCAN and PBEsol differed by up to 7 × 10⁻⁶/K in seven metals, and by 17 in a layered one."}, "notes": ["The phonons are frozen waves at 2 special wavevectors, in supercells of up to 24 atoms, with the crystal pulled and pushed by up to 0.8%.", "The modes and the stiffness are kept as at 0 K, so above 300 K a real crystal's coefficient usually rises further than these do.", "The full quasi-harmonic approximation, which lets the crystal soften as it swells and here, as a simplification, takes each frequency as a straight line in the strain, is no surer than the first order.", "In our test, a finer set of wavevectors typically moved the Grüneisen parameter of a group of modes by under 0.1, but by up to 0.4, and its mean frequency by up to 6%.", "The listed modes are at the volume of 0 K, and their Grüneisen parameters are for pressure from all sides. A single mode's is less sure than a group's, above all at a low frequency.", "In a metal the axes are much less sure than their mean.", "Left out are defects, melting and other changes of phase, and any anharmonicity beyond the modes' shift with strain.", "A mean coefficient is over the directions, and at one temperature unless a range is named. The bulk moduli are Reuss's bound. Those at 0 and 300 K are the static lattice's at those temperatures' volumes, so they have only the softening that comes from swelling. The modes are grouped by frequency, and their Grüneisen parameters are weighted by heat capacity. Those, the thermal pressures and any compliances are at the volume of 0 K with zero-point motion, and the mean coefficient is the thermal pressure over three times the modulus there.", "Wavevectors q are in the reciprocal axes of the conventional cell."], "structure": {"cell": {"a": 7.663, "b": 4.037, "c": 7.017}, "sites": [["La", "2e", 0.25, 0, 0.3899], ["Co", "2e", 0.25, 0, 0.8208], ["Al", "2a", 0, 0, 0], ["Al", "2f", 0.25, 0.5, 0.0449], ["Al", "4j", 0.072, 0.5, 0.7142]], "relaxed_in": "r²SCAN", "starting_structure": "a measured one from the Crystallography Open Database"}, "values": {"mean_linear_expansion_at_300_K_1e-6_per_K": 10.6, "expansion_by_axis_at_300_K_1e-6_per_K": {"a": 9.9, "b": 11.1, "c": 10.8}, "thermal_pressure_by_axis_at_300_K_MPa_per_K": {"a": 2.7, "b": 3.2, "c": 2.5}, "compliances_at_0_K_per_TPa": {"S11": 7.41, "S22": 6.61, "S33": 8.46, "S12": -2.01, "S13": -1.46, "S23": -1.98}, "mean_linear_expansion_by_temperature_1e-6_per_K": {"100 K": 5.9, "200 K": 9.5, "300 K": 10.6, "400 K": 11.1, "500 K": 11.3, "700 K": 11.6, "1000 K": 11.7, "1300 K": 11.9}, "mean_linear_expansion_from_300_to_1000_K_1e-6_per_K": 11.4, "fully_quasi_harmonic_expansion_at_300_K_1e-6_per_K": 11.1, "electrons_part_of_expansion_1e-6_per_K": 0.1, "mean_gruneisen_parameter_at_300_K": 1.34, "mean_frequency_by_third_of_the_modes_cm-1": {"lowest": 125, "middle": 228, "highest": 326}, "gruneisen_parameter_by_third_of_the_modes": {"lowest": 1.5, "middle": 1.3, "highest": 1.2}, "part_of_mean_expansion_by_third_of_the_modes_1e-6_per_K": {"lowest": 4.3, "middle": 3.4, "highest": 2.8}, "thermal_pressure_at_300_K_MPa_per_K": 2.7, "zero_point_swelling_percent_of_volume": 0.54, "volume_at_300_K_Å3_per_atom": 18.3, "density_at_300_K_g_per_cm3": 4.63, "static_bulk_modulus_GPa": 88, "bulk_modulus_at_0_K_GPa": 86, "bulk_modulus_at_300_K_GPa": 84, "heat_capacity_at_constant_pressure_at_300_K_J_per_K_mol_atoms": 22.8, "specific_heat_at_300_K_J_per_g_K": 0.448, "electrons_part_of_heat_capacity_J_per_K_mol_atoms": 0.2, "calculated_wavevectors": [{"at": "q = (1/2, 0, 0)", "percent_of_zone": 50.0, "modes_as_cm-1_and_gruneisen_parameter": [[63, 2.0], [63, 2.0], [83, 1.6], [83, 1.6], [88, 1.7], [88, 1.7], [127, 1.8], [127, 1.8], [147, 1.5], [147, 1.5], [178, 1.42], [178, 1.42], [195, 1.26], [195, 1.26], [204, 1.13], [204, 1.13], [227, 1.28], [227, 1.28], [243, 1.32], [243, 1.32], [254, 1.36], [254, 1.36], [256, 1.4], [256, 1.4], [262, 1.45], [262, 1.45], [280, 1.07], [280, 1.07], [295, 1.23], [295, 1.23], [310, 1.35], [310, 1.35], [354, 0.97], [354, 0.97], [438, 1.01], [438, 1.01]]}, {"at": "q = (1/2, 1/2, 0)", "percent_of_zone": 50.0, "modes_as_cm-1_and_gruneisen_parameter": [[84, 1.5], [84, 1.5], [112, 2.1], [112, 2.1], [115, 1.3], [115, 1.3], [145, 1.0], [145, 1.0], [169, 1.1], [169, 1.1], [194, 1.09], [194, 1.09], [203, 1.35], [203, 1.35], [206, 1.11], [206, 1.11], [215, 1.42], [215, 1.42], [222, 1.11], [222, 1.11], [255, 1.33], [255, 1.33], [257, 1.32], [257, 1.32], [280, 1.11], [280, 1.11], [284, 1.34], [284, 1.34], [304, 1.19], [304, 1.19], [319, 1.4], [319, 1.4], [348, 1.0], [348, 1.0], [439, 1.02], [439, 1.02]]}]}, "measured": ["Measured: density 4.61 g/cm³ (orthorhombic).", "Measured: volume 18.40 Å³/atom (diffraction)."], "ground_state": {"method": "r²SCAN", "program": "dft", "energy_above_hull_meV_per_atom": 0, "magnetic_order": "none"}, "notes_on_the_results": {"notes": ["The wavevectors were chosen by the learned potentials PET-MAD and PET-OMat, which give 6.8 and 11.4 × 10⁻⁶/K for the mean coefficient at 300 K, on structures that the potentials relaxed and DFT didn't. In our tests such a set typically missed a denser one's mean coefficient by 1%, and one time in ten by 4%, and an axis by three times as much.", "No mode at these wavevectors has a negative Grüneisen parameter.", "In DFT the crystal has no imaginary mode at the wavevectors that were calculated for these numbers, near the volume that zero-point motion gives it. The electrons are smeared by 0.25 eV, which can hide an instability that comes from states near the Fermi level. The crystal is stable throughout the zone in the learned potentials PET-MAD and PET-OMat, on structures that the potentials relaxed and DFT didn't.", "A separate calculation of its harmonic spectrum, by frozen waves, found no imaginary mode at its own wavevectors."]}, "run_times": {"this_property": ["The learned potential PET-MAD, relaxation, and quasi-harmonic phonons in supercells (12-atom unit cell): 3.7 min on 4 vCPUs (AMD EPYC).", "The learned potential PET-OMat, relaxation, and quasi-harmonic phonons in supercells (12-atom unit cell): 2.2 min on 4 vCPUs (AMD EPYC).", "r²SCAN single point, 26 runs (12 atoms, 300 k-points): 23 to 35 s each on 4 vCPUs (AMD EPYC), summing to 12 min.", "r²SCAN single point, 66 runs (24 atoms, 64 k-points): 13 to 27 s each on 16 vCPUs (AMD EPYC), summing to 23 min.", "Together these used 7.3 vCPU-hours."]}}